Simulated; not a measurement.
{"formula": "RbSc(SO4)2", "space_group": "P-3m1", "property": "electric field gradients and quadrupole couplings", "method": {"name": "r²SCAN", "program": "dft", "known_error": "In our tests on 74 crystals, 83 quadrupole couplings of various elements lay typically 10% from the measured ones, and within 25% four times in five, though small ones can be far off."}, "notes": ["The gradients are for atoms at rest. Vzz is the tensor's principal value of largest size. A coupling is the size of eQVzz/h, for the isotope's tabulated quadrupole moment Q (Stone, IAEA, INDC(NDS)-0833, 2021). A site's number counts its element's sites in the structure's order.", "The remaining notes are on the crystal's structure and ground state.", "The gap in r²SCAN is typically 20 to 30% too narrow, by our tests."], "values": {"sites": {"Rb": {"Vzz_1e21_V_per_m2": 1.48, "asymmetry": 0.0, "isotope": "87Rb", "quadrupole_coupling_size_MHz": 4.78, "highest_NQR_line_MHz": 2.39}, "Sc": {"Vzz_1e21_V_per_m2": 0.174, "asymmetry": 0.0, "Vzz_axis": "along c", "isotope": "45Sc", "quadrupole_coupling_size_MHz": 0.928, "highest_NQR_line_MHz": 0.199}, "S": {"Vzz_1e21_V_per_m2": -3.47, "asymmetry": 0.0, "isotope": "33S", "quadrupole_coupling_size_MHz": 5.82, "highest_NQR_line_MHz": 2.91}, "O1": {"Vzz_1e21_V_per_m2": 12.8, "asymmetry": 0.0, "isotope": "17O", "quadrupole_coupling_size_MHz": 7.92, "highest_NQR_line_MHz": 2.38}, "O2": {"Vzz_1e21_V_per_m2": 14.1, "asymmetry": 0.02, "isotope": "17O", "quadrupole_coupling_size_MHz": 8.73, "highest_NQR_line_MHz": 2.62}}}, "structure": {"cell": {"a": 5.261, "c": 7.979}, "sites": [["Rb", "1a", 0, 0, 0], ["Sc", "1b", 0, 0, 0.5], ["S", "2d", "1/3", "2/3", 0.2777], ["O", "2d", "1/3", "2/3", 0.0965], ["O", "6i", 0.1809, 0.8191, 0.343]], "relaxed_in": "r²SCAN", "starting_structure": "a calculated one from the Materials Cloud three-dimensional crystals database, as copied in the data set Massive Atomic Diversity"}, "ground_state": {"method": "r²SCAN", "program": "dft", "energy_above_hull_meV_per_atom": 10, "magnetic_order": "none"}, "notes_on_the_results": {"notes": ["The remaining notes are on the crystal's structure and ground state.", "The crystal lies 10 meV per atom above another structure of this formula, one from OQMD in space group P-3."]}, "run_times": {"this_property": ["r²SCAN single point with electric field gradients (12 atoms, 240 k-points): 8 s on 4 vCPUs (AMD EPYC)."]}}